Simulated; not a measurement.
{"formula": "Co8O2(TeO6)(AsO4)2", "space_group": "P2_1/c", "property": "surface energy and band edges", "of": {"face": "(1 0 0)", "termination": "O, with Co at 1.25 Å beneath it as cut"}, "method": {"name": "r²SCAN+U (U = 2.3 eV on Co) on a slab", "program": "dft"}, "notes": ["The cut parts a slightly buckled plane of atoms, and a face that ends in the whole plane can have very different values.", "The cut breaks 15.6 Co–O (2.07 to 2.09 Å) bonds per nm², for the two new faces together.", "In the slab, the orbitals that have a U started from the crystal's own filling. The free atoms were slightly shaken. The outer ions' other fillings weren't searched, and one may lie lower.", "The slab is bare and stoichiometric. A learned potential (PET-OMat) chose its cut and starting positions, from which r²SCAN+U relaxed it.", "The values leave out spin–orbit coupling.", "The remaining notes are on the crystal's structure and ground state.", "The crystal's structure is within 0.1 Å of space group Cmce.", "In our tests on oxides, the gap in r²SCAN with a U missed measured ones by 0.5 eV on average, and was about as often too wide as too narrow.", "r²SCAN+U can choose the wrong magnetic order, or give one to a crystal that really has none.", "With a U, an order of the d orbitals can distort a crystal far more than it really does."], "caution": "Some of these results are doubtful; see the notes after them.", "values": {"surface_energy_J_per_m2": null, "ionisation_energy_eV": null, "electron_affinity_eV": null}, "structure": {"cell": {"a": 12.238, "b": 8.494, "c": 6.033, "beta": 104.05}, "sites": [["Co", "4e", 0.1153, 0.1268, 0.555], ["Co", "4e", 0.1494, 0.7458, 0.3229], ["Co", "4e", 0.2721, 0.0272, 0.1353], ["Co", "4e", 0.3877, 0.7497, 0.9419], ["As", "4e", 0.3797, 0.1086, 0.6882], ["Te", "2a", 0, 0, 0], ["O", "4e", 0.0172, 0.7274, 0.5099], ["O", "4e", 0.1165, 0.0041, 0.8333], ["O", "4e", 0.1186, 0.0063, 0.2777], ["O", "4e", 0.2619, 0.7181, 0.6285], ["O", "4e", 0.2632, 0.23, 0.6297], ["O", "4e", 0.3717, 0.5054, 0.4127], ["O", "4e", 0.3729, 0.505, 0.9561], ["O", "4e", 0.4929, 0.2273, 0.7467]], "relaxed_in": "r²SCAN+U (U = 2.3 eV on Co)", "starting_structure": "a measured one from the Crystallography Open Database", "slab": {"atoms": 54, "thickness_A": 11.9, "surface_cell": {"a": 6.03, "b": 8.49, "gamma": 90.0}}}, "ground_state": {"method": "r²SCAN+U", "program": "dft", "energy_above_hull_meV_per_atom": 0, "magnetic_order": "antiferromagnetic"}, "notes_on_the_results": {"notes": ["The slab, or the cell that it's set against, may not have kept the crystal's state of spins and orbitals. So its figures are unreliable, and none is given as a value.", "The remaining notes are on the crystal's structure and ground state.", "The crystal's relaxation began in space group Cmce with 54 atoms in the primitive cell, and didn't keep that symmetry."], "on_the_method": {"known_error": "None applies, since it gives no value."}}, "run_times": {"this_property": ["The learned potential PET-OMat, first guess at the structure, which DFT may not use (54 atoms): 15 s on 4 vCPUs (AMD EPYC).", "The learned potential PET-OMat, screening and relaxations of candidate slabs, 5 runs: from 10 s (at most 96 atoms) to 18 min (at most 194 atoms, 11 faces) on 16 vCPUs, summing to 26 min.", "r²SCAN+U single point, 9 runs (spin-polarised): from 74 s (54 atoms, 12 k-points, cell with vacuum) to 60 min (162 atoms, 8 k-points, cell with vacuum) on 16 vCPUs (Intel Xeon), summing to 3.0 h.", "r²SCAN+U single point, 2 runs (162 atoms, 36 k-points, spin-polarised, cell with vacuum): 26 min to 2.7 h each on 32 vCPUs.", "r²SCAN+U relaxation in a fixed cell, 5 runs (spin-polarised): from 3.7 min (54 atoms, 36 k-points, 7 steps) to 31 min (108 atoms, 18 k-points, cell with vacuum, 7 steps) on 16 vCPUs, summing to 71 min.", "r²SCAN+U relaxation in a fixed cell, 2 runs (spin-polarised): 35 min (162 atoms, 18 k-points, cell with vacuum, 7 steps) and 41 min (54 atoms, 360 k-points, 10 steps) on 32 vCPUs (Intel Xeon).", "HSE06 single point with band energies (54 atoms, 12 k-points, bands at 1 k-point, spin-polarised): 3.9 min on 32 vCPUs (Intel Xeon).", "r²SCAN+U single point with band energies (54 atoms, 16 k-points, bands at 1 k-point, spin-polarised): 2.0 min on 16 vCPUs (Intel Xeon).", "HSE06 single point, with its SCF unconverged, 2 runs (108 atoms, 8 k-points, spin-polarised, cell with vacuum): 2.3 to 3.3 h each on 32 vCPUs (Intel Xeon).", "r²SCAN+U single point, out of memory (162 atoms, 45 k-points, spin-polarised, cell with vacuum): 79 s on 32 vCPUs (AMD EPYC).", "Together these used 398 vCPU-hours.", "These runs were for 3 cuts of its faces together."]}}